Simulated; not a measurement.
{"formula": "AgBiSe2", "space_group": "R-3m", "property": "point defect", "of": {"defect": "interstitial Se"}, "method": {"name": "DD-RSH-CAM supercell at one k-point, with the atoms held where r²SCAN left them after a search in PBEsol, and corrected for its size", "program": "VASP 6.6.1, with our DFT code for the band gap and the permittivities, and pydefect 0.10.1 for the correction"}, "notes": ["Charges from 0 to −2 were calculated, in a supercell of 48 atoms whose images lie 10.9 Å apart. There, at one mean-value k-point, away from Γ, VASP relaxed nine defect structures with PBEsol, and then, with r²SCAN, the best at each charge that the defect held. A relaxation stops, often at its first step in the second functional, once it is predicted to gain under 4 meV more in the first or 8 meV in the second, and that gain is counted. One that runs out of steps may have up to 50 meV left. The size correction (after Kumagai and Oba) uses a static permittivity of 41 to 105 by axis.", "Only its likeliest places were calculated, so a lower one may have been missed. Only the nearest neighbours are listed, so longer bonds may be left out.", "The remaining notes are on the crystal's structure and ground state.", "A measured crystal that otherwise matches it is reported with a distortion to a lower symmetry, which the calculated one lacks.", "r²SCAN puts Cu's and Ag's filled d levels too high, so such a compound's gap is typically 0.6 to 1.1 eV too narrow, and can close.", "With spin–orbit coupling a gap in r²SCAN is usually too narrow, so it needn't be nearer the real one than the gap without."], "caution": "The crystal's structure or ground state is in some doubt; see the notes after the results.", "structure": {"cell": {"a": 4.171, "c": 19.801}, "sites": [["Ag", "3a", 0, 0, 0], ["Bi", "3b", 0, 0, 0.5], ["Se", "6c", 0, 0, 0.2538]], "relaxed_in": "r²SCAN", "starting_structure": "a measured one from the Crystallography Open Database"}, "values": {"host_band_gap_eV": 0.68, "stable_charges": [0], "further_charges_may_be_stable": true, "transition_levels": []}, "ground_state": {"method": "r²SCAN", "program": "our DFT code", "energy_above_hull_meV_per_atom": 0, "magnetic_order": "none"}, "notes_on_the_results": {"notes": ["VASP then ran DD-RSH-CAM on two of the defect's structures and on the perfect cell, with the atoms held. Those are the states that were stable in r²SCAN or might become so, and the hybrid hasn't tested any other charge. The valence-band top is the perfect cell's highest level, moved by r²SCAN's step from its k-point to the true top, and the gap of 0.7 eV is DD-RSH-CAM's by our DFT code. These values leave out spin–orbit coupling, which narrows the ground state's gap by 0.28 eV. DD-RSH-CAM's share of exact exchange falls from 100% at short range to 5% at long range, which is the inverse of the crystal's electronic permittivity, and is half way between at 0.4 Å.", "The defect is neutral at every Fermi level, with no level found in the gap. No positive state was found to be stable in the gap. No negative state was found to be stable in the gap (though the crossing (0/−2) lies only 0.39 eV inside the conduction band).", "Counting from the valence-band top, the study from r²SCAN's energies, in HSE06's gap of 0.7 eV, has no level in the gap.", "At a charge of 0, it has 1 Se at 2.32 Å and 2 Ag at 2.59 Å, and one Se atom has moved 1.2 Å away from it.", "No run was made at a positive charge, since the search stops where PBEsol shows no level of the defect's own for more holes, so such a state isn't ruled out.", "The remaining notes are on the crystal's structure and ground state.", "The crystal's relaxation began in space group P-3m1 with 12 atoms in the primitive cell, and ended within 0.03 Å of the higher symmetry of space group R-3m.", "Learned potentials relaxed some other structures of this formula and put them higher, and DFT didn't calculate them, so one may still be lower."], "on_the_method": {"known_error": "This sort of defect wasn't checked systematically, but donors' levels deeper than 0.1 eV were 0.4 eV from measured ones on average, and anion vacancies' 0.2 eV."}}, "run_times": {"this_property": ["Our DFT code, r²SCAN DFPT permittivity and Born charges with their ground state (4 atoms, 256 k-points, 1,372-point k-mesh for the density and further k-points of its own for the field's response): 2.6 min on 4 vCPUs (AMD EPYC).", "Our DFT code, RPA@r²SCAN dielectric matrix at one q-point with its ground state (4 atoms, 4 k-points, 892 empty bands, 150 eV screening cutoff): 10 s on 4 vCPUs (AMD EPYC).", "Our DFT code, DD-RSH-CAM single point, 2 runs (4 atoms, 196 k-points): 24 to 29 s each on 16 vCPUs (AMD EPYC).", "Our DFT code, DD-RSH-CAM's screened stand-in single point with band energies (4 atoms, 196 k-points, bands at 7 k-points): 84 s on 16 vCPUs (AMD EPYC).", "Our DFT code, HSE06 single point with band energies (4 atoms, 196 k-points, bands at 7 k-points): 80 s on 16 vCPUs (AMD EPYC).", "Our DFT code, HSE06 single point (4 atoms, 196 k-points): 23 s on 16 vCPUs (AMD EPYC).", "Our DFT code, r²SCAN single point with band energies (4 atoms, 196 k-points, bands at 4 k-points): 7 s on 4 vCPUs (AMD EPYC).", "Our DFT code, r²SCAN DFPT Γ-point phonons, permittivity and Born charges with their ground state (4 atoms, 256 k-points, 1,372-point k-mesh for the density and further k-points of its own for the field's response): 53 s on 16 vCPUs (AMD EPYC).", "pydefect, finite-size charge corrections, 6 runs: 3 s each on 4 vCPUs, summing to 18 s.", "Its runs, timed or not, include those on the perfect crystal, and the semilocal search for the defect's structures."]}}